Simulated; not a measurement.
{"formula": "Al4CO4", "space_group": "Cmc2_1", "property": "core-level shift in X-ray photoemission", "of": {"line": "Al 2p", "reference": "aluminium, in space group 225"}, "method": {"name": "r²SCAN without spin–orbit coupling, with a core electron taken out of one atom in a supercell of 54 atoms, and the valence electrons relaxed (ΔSCF). Our own script subtracts the reference crystal's result", "program": "VASP 6.6.1, with our DFT code and pydefect 0.10.1 for a charged supercell's images", "known_error": "In our tests on 16 lines of oxides with a gap, 11 shifts were 0.4 to 1.5 eV above the measured ones, by 1.1 on average, and the others, which were Ti's and those of the narrow-gap Bi₂O₂Se, were up to 0.8 below them."}, "notes": ["The hole leaves the supercell charged. The screening part includes a correction of +0.75 eV for its periodic images, with the electrons' permittivity of 3.1 to 3.2 that our DFT code gives in r²SCAN.", "Where Al is bonded to oxygen or fluorine, as here, its line is less sure than usual. In our tests on oxides, a second code's shifts differed from VASP's by 0.3 to 0.5 eV.", "Counted from the valence band's top, as the known error's measurements of such crystals are too, a shift tells as much of that top as of the atom's charge. Counted from the Fermi level, as most spectra are, the line would lie higher by up to that top's real distance from the conduction band. The top is r²SCAN's, whose error differs between kinds of state, so a small shift between two crystals with unlike tops may be the functional's.", "The sites of Al are numbered as the structure lists them, and a value without a site is the mean over its atoms.", "A positive shift is a higher binding energy than the reference's. The initial-state part is from the level's depth in the ground state, and the screening part is positive where the hole is screened less well than in the reference. Satellites, vibrations and surfaces are left out.", "The level's depth is from the crystal's own cell, and the screening part from two runs of the supercell with the same settings, with the hole and without. There the hole's atom is a species of its own, and the others may have softer PAW files.", "The reference was calculated at its measured structure.", "The remaining notes are on the crystal's structure and ground state.", "The gap in r²SCAN is typically 20 to 30% too narrow, by our tests."], "values": {"binding_energy_from_the_valence_band_top_eV": 71.9, "binding_energy_shift_eV": -0.8, "initial_state_part_eV": -3.1, "screening_part_eV": 2.3, "binding_energy_from_the_valence_band_top_by_site_eV": {"Al1": 72.0, "Al2": 71.86, "Al3": 71.87}, "binding_energy_shift_by_site_eV": {"Al1": -0.7, "Al2": -0.84, "Al3": -0.83}, "initial_state_part_by_site_eV": {"Al1": -3.01, "Al2": -3.17, "Al3": -3.11}, "screening_part_by_site_eV": {"Al1": 2.31, "Al2": 2.33, "Al3": 2.28}, "counted_from": "the valence band's top", "reference_counted_from": "the Fermi level"}, "structure": {"cell": {"a": 5.738, "b": 8.539, "c": 9.095}, "sites": [["Al", "4a", 0, 0.0619, 0], ["Al", "4a", 0, 0.3986, 0.0804], ["Al", "8b", 0.2288, 0.3359, 0.7904], ["C", "4a", 0, 0.1952, 0.1747], ["O", "4a", 0, 0.1952, 0.8448], ["O", "4a", 0, 0.4418, 0.7008], ["O", "8b", 0.2449, 0.0652, 0.4661]], "relaxed_in": "r²SCAN", "starting_structure": "a measured one from the Crystallography Open Database"}, "ground_state": {"method": "r²SCAN", "program": "our DFT code", "energy_above_hull_meV_per_atom": 0, "magnetic_order": "none"}, "run_times": {"this_property": ["Our DFT code, r²SCAN DFPT permittivity and Born charges with their ground state (18 atoms, 48 k-points, further k-points of its own for the field's response): 12 s on 16 vCPUs (AMD EPYC).", "pydefect, image-charge correction: 2 s on 4 vCPUs (Intel Xeon).", "Its runs, timed or not, include those on its reference."]}}